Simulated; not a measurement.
{"formula": "CsIr2Sb2", "space_group": "I4/mmm", "property": "relaxed structure and formation energy", "method": {"name": "r²SCAN+rVV10", "program": "our DFT code"}, "notes": ["A learned potential took the relaxation's first steps, and DFT finished it. No distortion of lower symmetry was looked for, except any that an order of spins or orbitals brings, so the crystal may be unstable against one.", "The values with spin–orbit coupling rest on a further run, with no atom moved. All the others leave it out. In our tests on six compounds, our DFT code and VASP differed by 0.01 eV per atom on average in the coupling's effect on the formation energy.", "The hull is built from a list of measured and predicted phases of these elements, in the same method. Most of those were relaxed by a learned potential and then loosely by DFT, which in a few left the potential's cell as it was.", "In our tests the cohesive energies of 22 transition metals missed by 0.4 eV per atom on average, and a compound carries its elements' errors in proportion.", "The states at the Fermi level are averaged over about 0.1 eV.", "The formation energy is relative to bcc Cs, fcc Ir and rhombohedral Sb.", "Our list of phases has no other structure of this formula, so none was compared."], "values": {"formation_energy_eV_per_atom": -0.369, "energy_above_hull_meV_per_atom": 11, "cohesive_energy_eV_per_atom": 4.68, "band_gap_eV": 0.0, "states_at_fermi_level_per_eV_per_atom": 0.29, "unenhanced_sommerfeld_coefficient_mJ_per_K2_per_mol_of_atoms": 0.67, "density_g_per_cm3": 9.26, "volume_Å3_per_atom": 27.27, "magnetic_order": "none", "formation_energy_with_spin_orbit_eV_per_atom": -0.346, "band_gap_with_spin_orbit_eV": 0.0, "states_at_fermi_level_with_spin_orbit_per_eV_per_atom": 0.29, "dimensions_of_bonding": 3, "is_polar": false, "nearest_neighbours_Å": {"Ir–Sb": 2.59, "Cs–Sb": 3.79}, "neighbours": {"Cs": "8 Sb at 3.79 Å and 4 Cs at 4.17 Å", "Ir": "4 Sb at 2.59 Å and 4 Ir at 2.95 Å", "Sb": "4 Ir at 2.59 Å and 4 Cs at 3.79 Å"}, "lowest_mixture_of_other_formulas": [{"formula": "Cs5Sb4", "space_group": "C2/m", "share_of_atoms": 0.36, "formation_energy_eV_per_atom": -0.626, "structure_is_by_analogy": true}, {"formula": "IrSb2", "space_group": "P2_1/c", "share_of_atoms": 0.36, "formation_energy_eV_per_atom": -0.43, "structure_is_from": "the Materials Project"}, {"formula": "Ir", "share_of_atoms": 0.28}], "energy_above_that_mixture_meV_per_atom": 11}, "structure": {"cell": {"a": 4.166, "c": 15.716}, "sites": [["Cs", "2a", 0, 0, 0], ["Ir", "4d", 0, 0.5, 0.25], ["Sb", "4e", 0, 0, 0.3481]], "relaxed_in": "r²SCAN+rVV10", "before_relaxation": {"source": "a calculated one, made by putting other elements into a structure from the Materials Project or the Crystallography Open Database and relaxing it with the learned potential PET-OMat", "space_group": "I4/mmm", "cell": {"a": 4.221, "c": 16.171}, "sites": [["Cs", "2a", 0, 0, 0], ["Ir", "4d", 0, 0.5, 0.25], ["Sb", "4e", 0, 0, 0.3457]]}}, "notes_on_the_results": {"notes": ["The relaxed crystal is itself among the listed phases, one built by analogy with a form of CsIr₂As₂.", "No lower state came from starting with parallel spins."], "on_the_method": {"known_error": "On compounds with a large volume per atom in our tests, it missed measured formation enthalpies by 0.06 eV per atom and volumes by 1.7% on average. Its competing phases and elements may have used any of our builds. Put on one zero, their energies agreed within 0.13 meV per atom in nine of ten, but about one magnetic run in fifty ended in another state."}}, "run_times": {"relaxation_and_ground_state": ["The learned potential PET-MAD, first guess at the structure, which DFT may not use (5 atoms): 13 s on 4 vCPUs (Intel Xeon).", "Our DFT code, r²SCAN+rVV10 single point, 5 runs (5 atoms): from 5 s (243 k-points, light settings) to 10 s (64 k-points, spin-polarised) on 4 vCPUs, summing to 37 s.", "Our DFT code, r²SCAN+rVV10 relaxation (5 atoms, 400 k-points, 4 steps): 11 s on 4 vCPUs (Intel Xeon 6975P-C).", "Our DFT code, r²SCAN+rVV10 single point with band energies (5 atoms, 400 k-points, bands at 172 k-points): 22 s on 4 vCPUs (Intel Xeon 6975P-C).", "Our DFT code, r²SCAN+rVV10 single point with density of states (5 atoms, 147 k-points, 1,176-point k-mesh for the density of states): 34 s on 4 vCPUs (AMD EPYC 7571).", "Our DFT code, r²SCAN+rVV10+SOC single point with density of states (5 atoms, 147 k-points, 1,176-point k-mesh for the density of states): 55 s on 4 vCPUs (Intel Xeon Platinum 8375C).", "Together these used 11 vCPU-minutes."]}}